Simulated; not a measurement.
{"formula": "Li3GaGeO5", "space_group": "Pna2_1", "property": "spin–orbit splittings at the band edges", "method": {"name": "r²SCAN with spin–orbit coupling", "program": "dft", "known_error": "In our tests on 11 semiconductors with no atom heavier than tellurium, r²SCAN's split-off energies were typically 5% under the measured ones (in Carrier and Wei, arXiv:cond-mat/0403409), while its gaps are usually too narrow, and its spin splittings have had only one test against measurement (Sakano et al., arXiv:1205.3005)."}, "notes": ["The bands, and so the gap, were made self-consistent with spin–orbit coupling, with no atom moved.", "Coordinates of k are in the reciprocal axes of the conventional cell.", "The remaining notes are on the crystal's structure and ground state.", "The gap in r²SCAN is typically 20 to 30% too narrow, by our tests."], "structure": {"cell": {"a": 5.448, "b": 15.779, "c": 4.932}, "sites": [["Li", "4a", 0.161, 0.0045, 0], ["Li", "4a", 0.1705, 0.1969, 0.0028], ["Li", "4a", 0.1758, 0.5967, 0.0028], ["Ga", "4a", 0.1699, 0.7993, 0.0033], ["Ge", "4a", 0.1608, 0.4035, 0.9977], ["O", "4a", 0.1416, 0.6021, 0.3948], ["O", "4a", 0.1531, 0.2052, 0.4007], ["O", "4a", 0.1795, 0.9919, 0.3932], ["O", "4a", 0.1792, 0.3946, 0.3606], ["O", "4a", 0.183, 0.8089, 0.3808]], "relaxed_in": "r²SCAN", "starting_structure": "a calculated one from the Materials Project"}, "values": {"r²SCAN_gap_without_the_coupling_eV": 4.14, "r²SCAN_gap_with_the_coupling_eV": 4.14, "valence_top_at": "near k = (0.42, 0, 0)", "conduction_bottom_at": "Γ", "valence_spin_splitting_meV": 5, "conduction_spin_splitting_meV": 0, "conduction_spin_splitting_coefficient_α_eV_Å": "under 0.05"}, "ground_state": {"method": "r²SCAN", "program": "dft", "energy_above_hull_meV_per_atom": 0, "magnetic_order": "none"}, "notes_on_the_results": {"notes": ["Without the coupling, neither edge is a threefold level that lies clear of the other bands, so no split-off energy is given.", "Spins at the valence edge: the band's two branches lie 4.5 meV apart. The edge lies 0.096 Å⁻¹ from the zone-boundary point k = (0.5, 0, 0), where time reversal makes them meet, and 6.1 meV higher than the band there. That is more than the splitting, so the edge has been moved by something else, and no linear coefficient describes it.", "Spins at the conduction edge: the band's two branches lie within 1 meV of each other. Near Γ they have no splitting that is linear in k, or one with a coefficient under 0.05 eV Å."]}, "run_times": {"this_property": ["r²SCAN+SOC single point with band energies (40 atoms, 24 k-points, with a search for the band edges over many further k-points): 2.5 min on 16 vCPUs (AMD EPYC)."]}}